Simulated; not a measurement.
{"material": "amorphous SiO₂/largely crystalline HfO₂ with an oxide layer of 75% Be and 25% Ce", "family": "dipole layers between amorphous silica and largely crystalline hafnia", "design": {"dopant": "Be", "codopant": "Ce", "share": 25}, "added_cations_1e14_per_cm2": {"Be": 5.44, "Ce": 1.81}, "method": "Learned potentials made this structure. NEP89 quenched the two films, and PET-MAD relaxed them, and then, with every mass set to 25 u, melted the middle of the stack at 5000 K, held it at 3200 K for 4.5 ps, cooled it to 1400 K in 9 ps and then to 100 K, and relaxed it. r²SCAN at 500 eV (PAW, Γ point, dipole correction) then relaxed it for up to 12 steps, towards 0.12 eV/Å. Atoms tagged 0 stayed where the potentials put them, and those tagged 2 moved as one body. The undoped stacks' and crystalline oxides' values were calculated beforehand in the DFT code, with the same PAW files. A threshold shift is the vacuum step of a blank, which is the same stack with a layer of HfO₂, less this stack's.", "check_against_measurements": "This method missed its check: for six elements, differences between mean shifts were 0.32 V off, where 0.25 was allowed and predicting no change gives 0.44. That supports a large change's direction, and not its size. The other quantities are unchecked. No measured shift was compared for Be. No measured shift was compared for Ce.", "limits": "There is no silicon channel, gate metal or fixed charge, and the layer was put at the interface by hand. The potentials have no explicit long-range electrostatics. PET-MAD's energies favour large dipoles more than r²SCAN's do, so it probably exaggerates differences between layers. The slab's free faces can set its gap. The melt's height is fixed by an assumed volume for each oxide, which the added thickness mostly repeats.", "note": "This is one small glass. Its step scatters from glass to glass by 0.6 to 1.2 V, depending on the layer, so only the mean of many is a prediction. A state's shares are as the DFT code divides it among the atoms, and another division would give other shares.", "zero_of_the_shifts": "The blank only adds HfO₂ to HfO₂, which should shift nothing, yet its vacuum step lies 0.26 ± 0.05 V from that of the stack with no layer, for an unknown cause. So the zero of these shifts is unsure by about that much, and those from the blank were mostly more negative than the measured ones. This layer's mean shift is negative from the blank and positive from the stack with no layer, so the calculation doesn't show which way it moves a threshold.", "threshold_shift_of_all_cells_V": {"mean": -0.1, "standard_error": 0.067, "cells": 124, "mean_from_the_stack_with_no_layer": 0.153}, "r2SCAN": {"vacuum_step_hafnia_less_silica_eV": -0.549, "slab_gap_eV": 0.969, "highest_filled_state_shares": {"O": 0.92, "Si": 0.01, "Hf": 0.02, "Be": 0.04, "Ce": 0.01}, "lowest_empty_state_shares": {"O": 0.03, "Si": 0.0, "Hf": 0.0, "Be": 0.0, "Ce": 0.96}, "threshold_shift_V": -1.14, "largest_force_left_eV_per_angstrom": 0.117, "dopants": {"Be": {"effective_coordination_number": 3.03, "oxygen_bond_angstrom": 1.559, "share_of_its_oxygens_on_Si": 0.06, "share_of_its_oxygens_on_Hf": 0.81}, "Ce": {"effective_coordination_number": 4.17, "oxygen_bond_angstrom": 2.161, "share_of_its_oxygens_on_Si": 0.0, "share_of_its_oxygens_on_Hf": 0.8}}, "Si_O_Si_bridges": 45, "oxygens_on_one_Si": 6, "O_O_bonds": 0}, "structure_from_the_learned_potentials": {"cell_angstrom": [10.5, 10.5, 28.0], "elements": "O O O O O O O O O Si O O Si Si O Si Si Si O O O O O O O Si O O O O O Si O O O O O O O O O O Si Si Si O Si O O O Si O O O Si Si O O Si Si Si O Si O Si Si O O Si O Si Si O Hf O O O O O O O Hf Hf O O O Hf Hf O Hf O O O Hf Hf O Hf O O O Hf O O O O O O Hf O O O O Hf O O Hf O Hf Hf O O O O Hf O Hf O O O O O Hf O Hf Hf O Hf Hf O Hf O Hf O O Be Ce Be O Ce O Be O Be O O O Be O Be O O O", "tags": "100100010010101110101101110110001101111000110010000000101110111110110000222121121221112121122211111112121211212221111122122112111222221221222122111111111111111111", "positions_angstrom": [[1.639, 2.239, 10.126], [7.977, 2.748, 6.85], [0.426, 9.484, 7.432], [10.444, 6.206, 11.936], [2.584, 2.646, 5.722], [4.185, 0.449, 6.183], [9.515, 9.741, 5.245], [1.644, 4.042, 11.92], [2.039, 4.202, 7.749], [7.746, 1.691, 8.045], [1.6, 5.751, 9.859], [6.371, 1.012, 7.588], [2.473, 1.013, 9.448], [0.568, 9.525, 5.806], [0.425, 5.843, 15.246], [5.208, 4.74, 9.556], [1.401, 5.557, 11.446], [9.56, 9.828, 8.22], [6.483, 0.017, 10.121], [1.297, 8.131, 5.308], [8.502, 6.15, 10.132], [4.079, 0.766, 9.59], [8.597, 4.931, 5.608], [8.821, 8.312, 11.758], [7.66, 2.224, 9.574], [1.251, 2.473, 11.72], [0.085, 3.268, 6.22], [7.816, 6.263, 12.701], [5.527, 5.071, 11.188], [8.351, 9.051, 7.464], [9.152, 0.88, 8.05], [5.559, 10.349, 6.841], [2.504, 6.386, 12.295], [3.237, 6.356, 14.806], [2.138, 6.81, 7.484], [1.945, 10.188, 10.27], [9.781, 9.496, 9.763], [6.4, 2.257, 11.794], [2.211, 1.274, 12.375], [9.245, 4.48, 8.192], [2.243, 1.184, 7.875], [7.773, 6.522, 7.559], [8.894, 6.706, 11.597], [4.634, 8.98, 12.24], [9.147, 3.828, 6.684], [1.614, 5.299, 5.425], [5.241, 3.382, 11.57], [8.038, 7.598, 5.223], [1.598, 0.23, 5.473], [6.657, 4.666, 8.819], [1.607, 3.85, 6.23], [4.051, 5.562, 8.742], [10.165, 6.702, 6.588], [6.602, 9.758, 5.702], [7.255, 1.254, 10.814], [1.216, 6.734, 6.149], [3.021, 9.257, 12.629], [5.682, 1.46, 15.185], [5.068, 9.983, 9.565], [2.69, 1.112, 6.305], [6.673, 7.008, 13.622], [5.208, 7.495, 12.734], [9.482, 9.714, 11.333], [4.599, 8.849, 10.617], [1.921, 10.247, 11.901], [8.066, 5.465, 8.74], [4.665, 3.249, 10.014], [10.309, 2.303, 12.344], [8.619, 6.443, 6.187], [5.19, 9.317, 8.073], [2.451, 5.576, 8.497], [8.099, 9.102, 5.852], [5.496, 3.917, 20.96], [4.027, 7.418, 22.347], [2.731, 2.17, 22.722], [4.761, 4.132, 17.384], [5.173, 9.167, 22.773], [9.384, 5.597, 18.951], [0.482, 1.174, 14.743], [8.026, 3.919, 20.77], [9.939, 7.338, 17.268], [6.613, 5.667, 21.251], [1.362, 2.17, 21.247], [5.031, 9.512, 15.567], [6.785, 5.525, 18.922], [9.542, 4.196, 16.962], [1.364, 9.169, 21.245], [3.123, 3.879, 18.689], [10.425, 2.167, 22.774], [2.935, 0.571, 18.604], [9.308, 2.947, 14.886], [2.732, 9.172, 22.72], [2.73, 5.673, 22.721], [4.027, 0.417, 22.35], [8.185, 3.935, 18.573], [9.332, 1.954, 18.192], [4.232, 5.607, 13.266], [2.106, 7.398, 16.911], [4.328, 3.631, 12.857], [4.245, 2.146, 18.93], [5.778, 8.854, 17.352], [2.777, 7.419, 20.763], [1.664, 9.022, 19.099], [5.172, 5.666, 22.773], [4.134, 5.652, 19.21], [7.981, 5.67, 22.727], [6.879, 2.225, 19.072], [5.595, 2.285, 17.255], [0.246, 3.92, 20.961], [6.912, 9.1, 19.171], [0.248, 7.42, 20.96], [10.425, 9.169, 22.773], [9.278, 7.419, 22.353], [0.352, 9.066, 15.253], [1.699, 2.21, 19.102], [6.753, 10.317, 14.497], [1.799, 4.031, 17.096], [0.579, 9.004, 17.357], [4.026, 3.916, 22.351], [8.027, 0.419, 20.768], [8.493, 0.483, 11.542], [7.983, 2.171, 22.728], [8.028, 7.418, 20.768], [0.408, 5.604, 17.451], [1.628, 5.778, 19.088], [6.614, 2.169, 21.253], [4.148, 9.244, 18.559], [7.22, 7.563, 17.092], [9.404, 9.425, 18.425], [2.776, 0.419, 20.764], [5.499, 0.419, 20.961], [9.279, 0.417, 22.351], [0.248, 0.419, 20.957], [1.362, 5.67, 21.247], [3.162, 7.394, 18.761], [5.173, 2.168, 22.777], [6.615, 9.168, 21.25], [8.096, 0.448, 18.67], [5.501, 7.418, 20.96], [9.277, 3.918, 22.354], [7.982, 9.171, 22.726], [8.37, 7.416, 18.618], [2.774, 3.919, 20.766], [10.424, 5.669, 22.775], [9.974, 2.07, 13.851], [0.44, 2.278, 16.623], [3.481, 6.866, 16.203], [7.175, 8.301, 14.35], [1.156, 7.278, 14.268], [0.373, 9.763, 12.239], [10.142, 10.366, 14.695], [3.849, 1.093, 16.81], [4.543, 0.492, 15.629], [5.624, 10.094, 12.809], [5.917, 5.762, 14.302], [4.628, 6.995, 17.218], [8.482, 3.632, 15.885], [7.24, 3.461, 16.777], [5.308, 5.499, 18.138], [6.807, 0.245, 17.15], [1.364, 0.352, 17.244], [8.666, 0.147, 14.419]]}, "structure_after_r2SCAN": {"cell_angstrom": [10.5, 10.5, 28.0], "elements": "O O O O O O O O O Si O O Si Si O Si Si Si O O O O O O O Si O O O O O Si O O O O O O O O O O Si Si Si O Si O O O Si O O O Si Si O O Si Si Si O Si O Si Si O O Si O Si Si O Hf O O O O O O O Hf Hf O O O Hf Hf O Hf O O O Hf Hf O Hf O O O Hf O O O O O O Hf O O O O Hf O O Hf O Hf Hf O O O O Hf O Hf O O O O O Hf O Hf Hf O Hf Hf O Hf O Hf O O Be Ce Be O Ce O Be O Be O O O Be O Be O O O", "tags": "100100010010101110101101110110001101111000110010000000101110111110110000222121121221112121122211111112121211212221111122122112111222221221222122111111111111111111", "positions_angstrom": [[1.65, 2.203, 10.126], [7.977, 2.748, 6.85], [0.426, 9.484, 7.432], [10.354, 6.115, 11.933], [2.584, 2.646, 5.722], [4.185, 0.449, 6.183], [9.515, 9.741, 5.245], [1.567, 4.003, 11.905], [2.039, 4.202, 7.749], [7.746, 1.691, 8.045], [1.555, 5.724, 9.834], [6.371, 1.012, 7.588], [2.459, 0.962, 9.451], [0.568, 9.525, 5.806], [0.127, 5.366, 15.164], [5.198, 4.698, 9.524], [1.325, 5.513, 11.411], [9.56, 9.828, 8.22], [6.482, -0.049, 10.116], [1.297, 8.131, 5.308], [8.479, 6.158, 10.116], [4.055, 0.688, 9.634], [8.597, 4.931, 5.608], [8.764, 8.251, 11.783], [7.657, 2.182, 9.586], [1.224, 2.409, 11.712], [0.085, 3.268, 6.22], [7.711, 6.153, 12.656], [5.459, 4.957, 11.17], [8.351, 9.051, 7.464], [9.152, 0.88, 8.05], [5.559, 10.349, 6.841], [2.402, 6.349, 12.271], [2.981, 5.88, 14.76], [2.138, 6.81, 7.484], [1.885, 10.144, 10.247], [9.724, 9.441, 9.757], [6.339, 2.174, 11.759], [2.158, 1.196, 12.37], [9.245, 4.48, 8.192], [2.243, 1.184, 7.875], [7.773, 6.522, 7.559], [8.812, 6.652, 11.606], [4.58, 8.831, 12.236], [9.147, 3.828, 6.684], [1.614, 5.299, 5.425], [5.168, 3.26, 11.472], [8.038, 7.598, 5.223], [1.598, 0.23, 5.473], [6.657, 4.666, 8.819], [1.607, 3.85, 6.23], [4.051, 5.562, 8.742], [10.165, 6.702, 6.588], [6.602, 9.758, 5.702], [7.241, 1.191, 10.814], [1.216, 6.734, 6.149], [2.981, 9.175, 12.573], [5.316, 1.073, 15.186], [5.058, 9.915, 9.589], [2.69, 1.112, 6.305], [6.511, 6.778, 13.6], [5.071, 7.304, 12.722], [9.437, 9.644, 11.332], [4.612, 8.742, 10.602], [1.874, 10.166, 11.888], [8.066, 5.465, 8.74], [4.681, 3.175, 9.88], [10.271, 2.24, 12.306], [8.619, 6.443, 6.187], [5.19, 9.317, 8.073], [2.451, 5.576, 8.497], [8.099, 9.102, 5.852], [5.095, 3.425, 20.87], [3.625, 6.925, 22.257], [2.33, 1.678, 22.632], [4.367, 3.68, 17.299], [4.772, 8.675, 22.683], [8.998, 5.14, 18.849], [0.298, 0.883, 14.626], [7.625, 3.426, 20.68], [9.578, 6.884, 17.138], [6.212, 5.175, 21.161], [0.961, 1.678, 21.157], [4.681, 9.067, 15.482], [6.383, 5.009, 18.854], [9.194, 3.709, 16.896], [0.962, 8.677, 21.155], [2.737, 3.412, 18.62], [10.023, 1.675, 22.684], [2.576, 0.099, 18.519], [8.949, 2.551, 14.745], [2.331, 8.68, 22.63], [2.329, 5.181, 22.631], [3.625, -0.075, 22.26], [7.805, 3.464, 18.497], [8.96, 1.475, 18.143], [4.064, 5.387, 13.194], [1.763, 6.933, 16.802], [4.158, 3.439, 12.692], [3.856, 1.684, 18.86], [5.402, 8.358, 17.251], [2.375, 6.927, 20.673], [1.281, 8.508, 19.011], [4.77, 5.174, 22.683], [3.755, 5.17, 19.158], [7.58, 5.178, 22.636], [6.481, 1.705, 18.953], [5.202, 1.87, 17.16], [-0.155, 3.428, 20.871], [6.518, 8.646, 19.062], [-0.154, 6.927, 20.87], [10.024, 8.677, 22.683], [8.876, 6.926, 22.263], [0.155, 8.696, 15.162], [1.311, 1.748, 18.986], [6.597, 9.992, 14.659], [1.432, 3.575, 17.014], [0.21, 8.547, 17.301], [3.624, 3.424, 22.261], [7.625, -0.073, 20.678], [8.472, 0.428, 11.557], [7.582, 1.678, 22.638], [7.627, 6.926, 20.678], [0.028, 5.144, 17.36], [1.242, 5.313, 18.992], [6.213, 1.677, 21.163], [3.768, 8.763, 18.466], [6.842, 7.045, 17.032], [9.043, 8.945, 18.374], [2.375, -0.073, 20.674], [5.097, -0.073, 20.871], [8.878, -0.075, 22.261], [-0.154, -0.073, 20.867], [0.96, 5.178, 21.157], [2.791, 6.909, 18.697], [4.772, 1.676, 22.687], [6.213, 8.676, 21.16], [7.719, -0.031, 18.581], [5.099, 6.926, 20.87], [8.875, 3.426, 22.264], [7.581, 8.679, 22.636], [8.009, 6.966, 18.53], [2.373, 3.427, 20.676], [10.022, 5.177, 22.685], [9.867, 1.879, 13.761], [0.099, 1.833, 16.597], [3.146, 6.371, 16.164], [6.998, 7.989, 14.457], [0.91, 6.864, 14.312], [0.328, 9.681, 12.219], [10.0, 10.044, 14.6], [3.473, 0.603, 16.742], [4.208, 0.035, 15.558], [5.606, 9.874, 12.853], [5.766, 5.482, 14.189], [4.282, 6.497, 17.171], [8.145, 3.169, 15.802], [6.889, 2.992, 16.691], [4.928, 5.028, 18.082], [6.601, -0.336, 16.924], [0.975, -0.114, 17.191], [8.505, -0.251, 14.498]]}, "run_times": ["melt and quench of 2 cells with the learned potential PET-MAD, 64 runs (162 atoms): 1,854 to 4,591 s each on 4 vCPUs (AMD EPYC, Intel Xeon).", "r²SCAN relaxation, 128 runs (162 atoms): 320 to 6,192 s each on 16 vCPUs (AMD EPYC, Intel Xeon).", "HSE06 single point, 4 runs (162 atoms): 455 to 1,738 s each on 16 vCPUs (AMD EPYC, Intel Xeon)."]}